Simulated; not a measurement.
{"formula": "Bi2Te3", "space_group": "P-3m1", "property": "electric field gradients and quadrupole couplings", "method": {"name": "r²SCAN+rVV10", "program": "dft", "known_error": "In our tests on 74 crystals, 83 quadrupole couplings of various elements lay typically 10% from the measured ones, and within 25% four times in five, though small ones can be far off."}, "notes": ["The gradients are for atoms at rest. Vzz is the tensor's principal value of largest size. A coupling is the size of eQVzz/h, for the isotope's tabulated quadrupole moment Q (Stone, IAEA, INDC(NDS)-0833, 2021, and for Bi arXiv:2503.19488). A site's number counts its element's sites in the structure's order. The gradients are calculated with harder PAW data than usual, which can change the gradients at elements other than Bi by about a tenth.", "Spin–orbit coupling is left out, which can move the gradients at and beside Bi and Te. In our tests it moved some heavy elements' by next to nothing, and Bi's in Bi₂Se₃ by over half.", "The remaining notes are on the crystal's structure and ground state.", "The ground state's two gaps alone don't show whether spin–orbit coupling has inverted the bands.", "Without spin–orbit coupling, the gap in r²SCAN+rVV10 of a compound of Pb, Bi or Po can be far wider than the real one, as it is in PbTe and Bi₂Te₃.", "With spin–orbit coupling a gap in r²SCAN+rVV10 is usually too narrow, unless the bands are inverted, so it needn't be nearer the real one than the gap without."], "structure": {"cell": {"a": 4.376, "c": 10.745}, "sites": [["Bi", "2d", "1/3", "2/3", 0.1907], ["Te", "1a", 0, 0, 0], ["Te", "2d", "1/3", "2/3", 0.6492]], "relaxed_in": "r²SCAN+rVV10", "starting_structure": "a calculated one from the Alexandria database"}, "values": {"sites": {"Bi": {"Vzz_1e21_V_per_m2": 1.99, "asymmetry": 0.0, "Vzz_axis": "along c", "isotope": "209Bi", "quadrupole_coupling_size_MHz": 20.3, "highest_NQR_line_MHz": 3.38}, "Te1": {"Vzz_1e21_V_per_m2": 11.4, "asymmetry": 0.0}, "Te2": {"Vzz_1e21_V_per_m2": -4.39, "asymmetry": 0.01}}}, "ground_state": {"method": "r²SCAN+rVV10", "program": "dft", "energy_above_hull_meV_per_atom": 0, "magnetic_order": "none"}, "notes_on_the_results": {"notes": ["By Löwdin's projections, Bi's p orbital along the axis of Vzz holds 0.86 electrons, and the two across it 0.87 each on average. These counts move charge from anions to cations, so they compare only between sites with like neighbours, and to about 0.03 electron. In our tests an imbalance of under 0.2 electron followed the gradient poorly.", "The remaining notes are on the crystal's structure and ground state.", "The crystal's relaxation began in space group C2/m with 5 atoms in the primitive cell, and ended within 0.03 Å of the higher symmetry of space group P-3m1."]}, "run_times": {"this_property": ["r²SCAN+rVV10 single point with electric field gradients (5 atoms, 243 k-points, 800 eV cutoff): 19 s on 4 vCPUs (AMD EPYC).", "r²SCAN+rVV10 single point (5 atoms, 243 k-points): 18 s on 4 vCPUs (Intel Xeon).", "Together these used 2.5 vCPU-minutes."]}}